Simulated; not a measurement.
{"formula": "CaCuSi", "space_group": "P-6m2", "property": "Bader charges", "method": {"name": "r²SCAN, with Bader's analysis of the density", "program": "our DFT code", "known_error": "In our tests on over 100 crystals, our DFT code's and VASP's mean charges of an element differed by 0.01 e in the median, and by about 0.3 e at most, in perchlorates, where our DFT code's match a calculation with all the electrons."}, "notes": ["A Bader charge is not an oxidation state: in a salt it's usually smaller, and in an alloy it also counts how the atoms share the space.", "Our own script averages the atoms' charges, and gives any maximum of the density on a bond between two like atoms of a non-metal or metalloid to those atoms.", "Electrons between the atoms, as in an electride, count as an atom's unless the density has a maximum there."], "caution": "The crystal's structure or ground state is in some doubt; see the notes after the results.", "values": {"mean_charges_e": {"Ca": 1.42, "Cu": -0.66, "Si": -0.76}, "mean_basin_volumes_Å3": {"Ca": 14.0, "Cu": 20.5, "Si": 25.5}}, "structure": {"cell": {"a": 4.034, "c": 4.262}, "sites": [["Ca", "1a", 0, 0, 0], ["Cu", "1d", "1/3", "2/3", 0.5], ["Si", "1f", "2/3", "1/3", 0.5]], "relaxed_in": "r²SCAN", "starting_structure": "a calculated one from the Materials Project"}, "ground_state": {"method": "r²SCAN", "program": "our DFT code", "energy_above_hull_meV_per_atom": 14, "magnetic_order": "none"}, "notes_on_the_results": {"notes": ["The remaining notes are on the crystal's structure and ground state.", "Another structure of this formula, one built by analogy with a form of CaCuSn, in space group Imm2, lies 12 meV per atom below the crystal."]}, "run_times": {"this_property": ["Our DFT code, r²SCAN single point with Bader charges (3 atoms, 4,624 k-points): 11 s on 4 vCPUs (AMD EPYC)."]}}